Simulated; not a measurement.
{"formula": "CrSiSe3", "space_group": "R-3", "property": "phonon spectrum", "method": {"name": "harmonic phonons by finite displacements in r²SCAN+rVV10", "program": "The DFT code for the forces and phonopy 4.13 for the interpolation, with our own scripts for the force constants and sums", "known_error": "In our tests of r²SCAN on magnetic insulators, mostly with a U, the highest optical frequency at Γ, without any longitudinal shift, was typically 1% from the measured one and at worst 35% (17 crystals), and the entropy, which lacks the spins' part, up to 22% too low (4)."}, "notes": ["The force constants are from frozen waves at 4 distinct wavevectors, on a superlattice that is at least 12 Å across.", "The LO–TO splitting is from Born charges and ε∞ found by perturbation theory with PBEsol+U, on the crystal as relaxed in PBEsol+U, with a U of 2.8 eV on Cr, so the longitudinal modes and the highest frequency are less sure than the rest.", "The sums over the modes are given whether or not the crystal survives to each temperature, and leave out anharmonicity, thermal expansion and the spins' part.", "An instability between the calculated wavevectors could be missed, as could a weak one to a uniform strain.", "The Debye temperature is that of a Debye spectrum with the same mean frequency, and can lie far from the usual one, which rests on the sound waves.", "The dispersion's lines are in the reciprocal axes of the conventional cell, and run from Γ up to the wave that doubles the primitive cell. A point with * is interpolated, which is least sure for the lowest branches, and can make a real mode imaginary. At ζ = 0 the longitudinal modes have their shift for that direction.", "Wavevectors q are in the reciprocal axes of the conventional cell.", "The remaining notes are on the crystal's structure and ground state.", "Without a U, the gap in r²SCAN+rVV10 of a compound with moments on an open d shell can be several times too narrow.", "r²SCAN+rVV10 can choose the wrong magnetic order, or give one to a crystal that really has none."], "caution": "Some of these results are doubtful; see the notes after them.", "values": {"has_imaginary_modes": false, "highest_frequency_cm-1": 578, "optical_frequencies_at_gamma_cm-1": [115, 118, 118, 123, 123, 125, 125, 136, 160, 160, 160, 164, 167, 167, 214, 230, 230, 230, 245, 245, 252, 302, 414, 414, 430, 430, 576], "frequencies_at_zone_boundary_cm-1": {"q = (0, 0, 3/2)": [22, 22, 45, 112, 116, 116, 120, 120, 125, 125, 133, 157, 161, 162, 162, 168, 168, 215, 229, 229, 230, 245, 245, 251, 304, 414, 414, 430, 430, 578], "q = (1/2, 0, 1/2)": [67, 70, 93, 100, 101, 103, 113, 114, 142, 142, 143, 146, 150, 152, 154, 160, 168, 212, 232, 233, 237, 247, 254, 254, 286, 416, 427, 430, 442, 576], "q = (0, 1/2, 1)": [68, 74, 92, 102, 102, 107, 110, 111, 139, 140, 141, 144, 150, 152, 156, 162, 168, 212, 232, 233, 237, 245, 255, 255, 286, 417, 424, 431, 440, 577]}, "dispersion_cm-1": {"(ζ, 0, 0)": {"ζ = 0": [0, 0, 0, 115, 118, 118, 123, 125, 125, 126, 136, 160, 160, 160, 164, 167, 167, 214, 230, 230, 230, 245, 250, 252, 302, 414, 414, 430, 441, 576], "ζ = 3/4*": [41, 56, 74, 97, 109, 117, 120, 127, 131, 135, 138, 145, 150, 155, 157, 160, 174, 214, 230, 234, 235, 245, 247, 260, 292, 415, 420, 430, 438, 577], "ζ = 3/2": [68, 74, 92, 102, 102, 107, 110, 111, 139, 140, 141, 144, 150, 152, 156, 162, 168, 212, 232, 233, 237, 245, 255, 255, 286, 417, 424, 431, 440, 577]}, "(ζ, ζ, 0)": {"ζ = 0": [0, 0, 0, 115, 118, 118, 123, 125, 125, 126, 136, 160, 160, 160, 164, 167, 167, 214, 230, 230, 230, 245, 250, 252, 302, 414, 414, 430, 441, 576], "ζ = 1/3*": [78, 82, 92, 92, 94, 96, 119, 122, 127, 136, 136, 140, 158, 161, 163, 165, 171, 207, 232, 232, 235, 241, 255, 256, 289, 421, 422, 436, 437, 577], "ζ = 1/2": [68, 74, 92, 102, 102, 107, 110, 111, 139, 140, 141, 144, 150, 152, 156, 162, 168, 212, 232, 233, 237, 245, 255, 255, 286, 417, 424, 431, 440, 577]}, "(0, 0, ζ)": {"ζ = 0": [0, 0, 0, 115, 118, 118, 123, 123, 125, 125, 137, 160, 160, 160, 164, 167, 167, 214, 230, 230, 230, 245, 245, 252, 303, 414, 414, 430, 430, 576], "ζ = 3/4*": [15, 15, 31, 114, 117, 117, 122, 122, 125, 125, 135, 160, 161, 161, 161, 168, 168, 214, 230, 230, 230, 245, 245, 252, 304, 414, 414, 430, 430, 577], "ζ = 3/2": [22, 22, 45, 112, 116, 116, 120, 120, 125, 125, 133, 157, 161, 162, 162, 168, 168, 215, 229, 229, 230, 245, 245, 251, 304, 414, 414, 430, 430, 578]}}, "density_of_states": {"bin_width_cm-1": 40, "percent_of_modes": [1, 6, 17, 26, 7, 13, 10, 3, 0, 0, 12, 1, 0, 0, 3]}, "mean_frequency_cm-1": 211, "mean_frequency_by_element_cm-1": {"Cr": 213, "Si": 377, "Se": 156}, "debye_temperature_of_the_mean_frequency_K": 405, "widest_gap_cm-1": 134, "branch_groups": [{"branches": 17, "range_cm-1": [0, 175], "kinetic_energy_percent": {"Se": 85}}, {"branches": 1, "range_cm-1": [207, 215], "kinetic_energy_percent": {"Se": 93}}, {"branches": 6, "range_cm-1": [229, 261], "kinetic_energy_percent": {"Cr": 72, "Se": 26}}, {"branches": 1, "range_cm-1": [286, 304], "kinetic_energy_percent": {"Si": 41, "Se": 36, "Cr": 23}}, {"branches": 4, "range_cm-1": [414, 442], "kinetic_energy_percent": {"Si": 82, "Se": 17}}, {"branches": 1, "range_cm-1": [576, 578], "kinetic_energy_percent": {"Si": 99}}], "zero_point_energy_meV_per_atom": 39.3, "vibrational_free_energy_meV_per_atom": {"50 K": 39, "100 K": 36, "200 K": 19, "298 K": -7, "600 K": -130, "1000 K": -351}, "vibrational_entropy_J_per_K_mol_atoms": {"50 K": 2.8, "100 K": 9.6, "200 K": 21.5, "298 K": 30.1, "600 K": 46.5, "1000 K": 59.0}, "isochoric_heat_capacity_J_per_K_mol_atoms": {"50 K": 6.0, "100 K": 13.7, "200 K": 20.2, "298 K": 22.4, "600 K": 24.2, "1000 K": 24.7}, "isochoric_specific_heat_at_298_K_J_per_g_K": 0.354, "mean_on_site_force_constant_N_per_m": {"Cr": 152, "Si": 272, "Se": 140}, "rms_displacement_along_one_axis_at_298_K_Å": {"Cr": 0.092, "Si": 0.095, "Se": 0.095}, "rms_displacement_along_one_axis_at_0_K_Å": {"Cr": 0.044, "Si": 0.048, "Se": 0.042}, "rms_displacement_by_axis_at_298_K_Å": {"Cr": {"c": 0.109, "perpendicular to c": 0.083}, "Si": {"c": 0.114, "perpendicular to c": 0.084}, "Se": {"c": 0.111, "perpendicular to c": 0.086}}}, "structure": {"cell": {"a": 6.215, "c": 19.743}, "sites": [["Cr", "6c", 0, 0, 0.1663], ["Si", "6c", 0, 0, 0.4434], ["Se", "18f", 0.0014, 0.3588, 0.4171]], "relaxed_in": "r²SCAN+rVV10", "starting_structure": "a calculated one, made by putting other elements into a structure from the Materials Project or the Crystallography Open Database and relaxing it with the learned potential PET-OMat"}, "ground_state": {"method": "r²SCAN+rVV10", "program": "dft", "energy_above_hull_meV_per_atom": 0, "magnetic_order": "antiferromagnetic"}, "notes_on_the_results": {"notes": ["The optical frequencies at Γ are without the shift of the longitudinal modes, which takes none above the highest.", "The zone's boundary is listed only where a wave doubles the cell. The softest mode there has 74% of its kinetic energy on Se and 17% on Cr, and moves the atoms mostly perpendicular to c.", "The displacements are rough, since they rest on long waves that slide layers, chains or molecules past one another.", "The forces are those of its calculated antiferromagnetic order at 0 K."]}, "run_times": {"this_property": ["r²SCAN+rVV10 single point, 48 runs (spin-polarised): from 13 s (10 atoms, 128 k-points) to 53 s (20 atoms, 64 k-points) on 16 vCPUs (AMD EPYC), summing to 31 min.", "PBEsol+U single point (10 atoms, 50 k-points, spin-polarised): 11 s on 4 vCPUs (AMD EPYC).", "PBEsol+U relaxation (10 atoms, 50 k-points, spin-polarised, 8 steps): 26 s on 4 vCPUs (AMD EPYC).", "PBEsol+U relaxation (10 atoms, 196 k-points, spin-polarised, 2 steps): 15 s on 16 vCPUs (AMD EPYC).", "PBEsol+U single point with band energies (10 atoms, 196 k-points, bands at 64 k-points, spin-polarised): 17 s on 16 vCPUs (AMD EPYC).", "PBEsol+U single point with band energies, 2 runs (10 atoms, 196 k-points, spin-polarised): 33 s (bands at 19 k-points) and 37 s (bands at 30 k-points) on 4 vCPUs (AMD EPYC).", "PBEsol+U DFPT permittivity and Born charges with their ground state (10 atoms, 100 k-points, further k-points of its own for the field's response, spin-polarised): 41 s on 16 vCPUs (AMD EPYC).", "phonopy, phonon spectrum and thermal properties from given force constants (10 atoms): 3 s on 4 vCPUs (Intel Xeon).", "phonopy, phonon density of states from given force constants (10 atoms): 2 s on 4 vCPUs (Intel Xeon).", "phonopy, phonon dispersion from given force constants (10 atoms): 2 s on 4 vCPUs (Intel Xeon).", "Together these used 8.6 vCPU-hours."]}}